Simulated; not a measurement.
{"formula": "Li3CrO4", "space_group": "P2_12_12_1", "property": "electric field gradients and quadrupole couplings", "method": {"name": "r²SCAN+U (U = 1 eV on Cr)", "program": "dft", "known_error": "In our tests on 74 crystals, none a known magnet or with a U, 83 quadrupole couplings lay typically 10% from the measured ones, but small ones can be far off, and in four salts with nearly degenerate d orbitals Fe's Mössbauer splittings were mostly 1.6 to 3 times too large."}, "notes": ["The gradients are for atoms at rest. Vzz is the tensor's principal value of largest size. A coupling is the size of eQVzz/h, for the isotope's tabulated quadrupole moment Q (Stone, IAEA, INDC(NDS)-0833, 2021). A site's number counts its element's sites in the structure's order.", "The gradients are those of the magnetic state, whose order, uneven filling of the orbitals or slight distortion can give a site a gradient or an asymmetry that the structure's symmetry forbids. Where it makes a site's atoms differ, the largest is given. An NQR line leaves out the hyperfine field of that order, which would split it.", "The remaining notes are on the crystal's structure and ground state.", "r²SCAN+U can choose the wrong magnetic order, or give one to a crystal that really has none.", "With a U, an order of the d orbitals can distort a crystal far more than it really does."], "caution": "Some of these results are doubtful; see the notes after them.", "values": {"sites": {"Li1": {"Vzz_1e21_V_per_m2": -0.078, "asymmetry": 0.91, "Vzz_axis": "at 73° to its shortest bond (to O)", "isotope": "7Li", "quadrupole_coupling_size_MHz": 0.076, "highest_NQR_line_MHz": 0.043}, "Li2": {"Vzz_1e21_V_per_m2": 0.046, "asymmetry": 0.47, "Vzz_axis": "at 81° to its shortest bond (to O)", "isotope": "7Li", "quadrupole_coupling_size_MHz": 0.044, "highest_NQR_line_MHz": 0.023}, "Li3": {"Vzz_1e21_V_per_m2": 0.106, "asymmetry": 0.71, "Vzz_axis": "at 85° to its shortest bond (to O)", "isotope": "7Li", "quadrupole_coupling_size_MHz": 0.103, "highest_NQR_line_MHz": 0.056}, "Cr": {"Vzz_1e21_V_per_m2": 9.28, "asymmetry": 0.53, "isotope": "53Cr", "quadrupole_coupling_size_MHz": 33.7, "highest_NQR_line_MHz": 17.6}, "O1": {"Vzz_1e21_V_per_m2": 4.78, "asymmetry": 0.92, "isotope": "17O", "quadrupole_coupling_size_MHz": 2.96, "highest_NQR_line_MHz": 0.793}, "O2": {"Vzz_1e21_V_per_m2": 4.64, "asymmetry": 0.95, "isotope": "17O", "quadrupole_coupling_size_MHz": 2.87, "highest_NQR_line_MHz": 0.765}, "O3": {"Vzz_1e21_V_per_m2": -4.58, "asymmetry": 0.9, "isotope": "17O", "quadrupole_coupling_size_MHz": 2.83, "highest_NQR_line_MHz": 0.762}, "O4": {"Vzz_1e21_V_per_m2": -4.75, "asymmetry": 0.8, "isotope": "17O", "quadrupole_coupling_size_MHz": 2.94, "highest_NQR_line_MHz": 0.803}}}, "structure": {"cell": {"a": 5.026, "b": 6.281, "c": 10.775}, "sites": [["Li", "4a", 0.1872, 0.2465, 0.4156], ["Li", "4a", 0.1926, 0.754, 0.4168], ["Li", "4a", 0.1973, 0.0034, 0.172], ["Cr", "4a", 0.1847, 0.4974, 0.6637], ["O", "4a", 0.1548, 0.9981, 0.8375], ["O", "4a", 0.1993, 0.2818, 0.0896], ["O", "4a", 0.2043, 0.4972, 0.3122], ["O", "4a", 0.2146, 0.7256, 0.0879]], "relaxed_in": "r²SCAN+U (U = 1 eV on Cr)", "starting_structure": "a calculated one from the Materials Cloud three-dimensional crystals database, as copied in the data set Massive Atomic Diversity"}, "ground_state": {"method": "r²SCAN+U", "program": "dft", "energy_above_hull_meV_per_atom": 6, "magnetic_order": "ferromagnetic"}, "notes_on_the_results": {"notes": ["Where the asymmetry is near 1, Vzz's sign and axis say little.", "The remaining notes are on the crystal's structure and ground state.", "The crystal's relaxation began in space group Pnma with 32 atoms in the primitive cell, and didn't keep that symmetry.", "The crystal lies 6 meV per atom above another structure of this formula, one from the Materials Project in space group Pmn2_1.", "The electrons with a U may settle in several states, and this is the lowest that a search found in this cell.", "In our tests on oxides of tetravalent or pentavalent Cr, so narrow a gap in r²SCAN with a U was typically a quarter of HSE06's. So it may be several times too narrow, though the only one that we could set against measurement was too wide."]}, "run_times": {"this_property": ["r²SCAN+U single point with electric field gradients (32 atoms, 144 k-points, spin-polarised): 65 s on 16 vCPUs (AMD EPYC)."]}}